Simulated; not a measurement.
{"formula": "PtS", "space_group": "P4_2/m", "property": "self-trapping of a carrier as a small polaron", "of": {"carrier": "hole"}, "method": {"name": "r²SCAN supercell at one k-point, searched from several distortions in PBEsol, with the carrier's self-interaction avoided by taking its energy from an orbital of the distorted, neutral cell and its forces from a run with a twentieth of it", "program": "VASP 6.6.1, with our DFT code for the permittivities", "known_error": "In 34 cases in oxides and halides, of which only three were free holes, it agreed with measurement on whether a carrier traps itself."}, "notes": ["The values leave out spin–orbit coupling.", "The remaining notes are on the crystal's structure and ground state.", "A real form can lie above another if it is made at high pressure or temperature. DFT can also misrank two forms, as r²SCAN puts rutile above anatase, and hcp Co above bcc."], "caution": "Some of these results are doubtful; see the notes after them.", "values": {"trapping_energy_eV": 0.0}, "structure": {"cell": {"a": 6.45, "c": 6.616}, "sites": [["Pt", "2c", 0, 0.5, 0], ["Pt", "2e", 0, 0, 0.25], ["Pt", "4j", 0.4709, 0.2556, 0], ["S", "8k", 0.1937, 0.3072, 0.2269]], "relaxed_in": "r²SCAN", "starting_structure": "a calculated one from the Materials Project"}, "ground_state": {"method": "r²SCAN", "program": "our DFT code", "energy_above_hull_meV_per_atom": 36, "magnetic_order": "none"}, "notes_on_the_results": {"notes": ["The supercell has 64 atoms, and its images lie 11.3 Å apart. In that cell, at one mean-value k-point, away from Γ, VASP relaxed seven starting distortions with PBEsol, in which none bound the hole, and then the likeliest of them with r²SCAN. In r²SCAN, at that k-point, the undistorted cell's highest filled orbital is 95% on Pt, counting only what lies within spheres about the atoms.", "No self-trapped hole was found. From the likeliest starting structure it spread too far to count as localised in both functionals, even when the forces that it exerts on the atoms were artificially increased. So the trapping energy is given as 0. A large polaron, wider than the cell, isn't ruled out.", "A starting distortion around a single atom was calculated for Pt and S. Much of the valence-band top lies on Pt.", "The remaining notes are on the crystal's structure and ground state.", "The crystal lies 36 meV per atom above another structure of this formula, a measured one (COD 1011334) in space group P4_2/mmc.", "In r²SCAN, a gap as narrow as this crystal's is often half the real one, or less."]}, "run_times": {"this_property": ["Our DFT code, r²SCAN single point (16 atoms, 36 k-points): 6 s on 4 vCPUs (AMD EPYC).", "Our DFT code, r²SCAN DFPT permittivity and Born charges with their ground state (16 atoms, 32 k-points): 2.5 min on 16 vCPUs (AMD EPYC).", "Our DFT code, r²SCAN DFPT Γ-point phonons with their ground state (16 atoms, 32 k-points): 10 min on 16 vCPUs (AMD EPYC)."]}}